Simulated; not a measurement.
{"formula": "C8H9BrN2O4", "space_group": "P-1", "property": "spin–orbit splittings at the band edges", "method": {"name": "r²SCAN with spin–orbit coupling", "program": "dft", "known_error": "In our tests on 11 semiconductors with no atom heavier than tellurium, r²SCAN's split-off energies were typically 5% under the measured ones (in Carrier and Wei, arXiv:cond-mat/0403409), while its gaps are usually too narrow, and its spin splittings have had only one test against measurement (Sakano et al., arXiv:1205.3005)."}, "notes": ["The bands, and so the gap, were made self-consistent with spin–orbit coupling, with no atom moved.", "The crystal has an inversion, which with time reversal keeps every level twofold, so no band's spins are split.", "Coordinates of k are in the reciprocal axes of the conventional cell.", "The remaining notes are on the crystal's structure and ground state.", "In a crystal of molecules, the gap in r²SCAN+rVV10 was typically 35 to 45% narrower than by G₀W₀ in our tests."], "values": {"r²SCAN_gap_without_the_coupling_eV": 2.06, "r²SCAN_gap_with_the_coupling_eV": 2.06, "valence_top_at": "zone-boundary point k = (0, 0, 0.5)", "conduction_bottom_at": "Γ", "valence_spin_splitting_meV": 0, "valence_spin_splitting_coefficient_α_eV_Å": 0, "conduction_spin_splitting_meV": 0, "conduction_spin_splitting_coefficient_α_eV_Å": 0}, "structure": {"cell": {"a": 7.32, "b": 7.493, "c": 9.236, "alpha": 98.13, "beta": 105.99, "gamma": 92.45}, "sites": [["C", "2i", 0.0107, 0.204, 0.0983], ["C", "2i", 0.0156, 0.3006, 0.8805], ["C", "2i", 0.0986, 0.2021, 0.6429], ["C", "2i", 0.1031, 0.3604, 0.766], ["C", "2i", 0.171, 0.7127, 0.1161], ["C", "2i", 0.1772, 0.7727, 0.9774], ["C", "2i", 0.3409, 0.7946, 0.9209], ["C", "2i", 0.4517, 0.8464, 0.7127], ["H", "2i", 0.0251, 0.4675, 0.715], ["H", "2i", 0.0471, 0.85, 0.4216], ["H", "2i", 0.0696, 0.1587, 0.2061], ["H", "2i", 0.1737, 0.0903, 0.6877], ["H", "2i", 0.2507, 0.4142, 0.8218], ["H", "2i", 0.2662, 0.2381, 0.0359], ["H", "2i", 0.3911, 0.8808, 0.5998], ["H", "2i", 0.4427, 0.0459, 0.2176], ["H", "2i", 0.4838, 0.2816, 0.2966], ["O", "2i", 0.2163, 0.4102, 0.5156], ["O", "2i", 0.2309, 0.1251, 0.4433], ["O", "2i", 0.2944, 0.8293, 0.777], ["O", "2i", 0.4945, 0.2195, 0.0064], ["N", "2i", 0.122, 0.2471, 0.0121], ["N", "2i", 0.1895, 0.2513, 0.5254], ["Br", "2i", 0.3717, 0.6495, 0.2697]], "relaxed_in": "r²SCAN+rVV10", "starting_structure": "a measured one from the Crystallography Open Database"}, "ground_state": {"method": "r²SCAN+rVV10", "program": "dft", "energy_above_hull_meV_per_atom": 383, "magnetic_order": "none"}, "notes_on_the_results": {"notes": ["Without the coupling, neither edge is a threefold level that lies clear of the other bands, so no split-off energy is given."]}, "run_times": {"this_property": ["r²SCAN single point, 2 runs (48 atoms): 5 s (24 k-points) and 18 s (96 k-points) on 16 vCPUs (AMD EPYC).", "r²SCAN single point with band energies, 2 runs (48 atoms, 24 k-points): 8 s (bands at 15 k-points) and 26 s (bands at 106 k-points) on 16 vCPUs (AMD EPYC).", "r²SCAN+SOC single point with band energies (48 atoms, 24 k-points, with a search for the band edges over many further k-points): 23 s on 16 vCPUs (AMD EPYC).", "Together these used 21 vCPU-minutes."]}}